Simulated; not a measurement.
{"material": "amorphous Sn₆₆W₁₈Ge₁₆ oxide", "nominal_atomic_percent": {"Ge": 5.03, "O": 68.55, "Sn": 20.75, "W": 5.66}, "how_its_cells_were_made": "The learned potential PET-MAD-S 1.6 cooled 6 melts of about 101 atoms (starting temperature 3200 to 3800 K) at 71 to 83 K/ps, with its pressure corrected to DFT's, to 45% of their starting temperature, and then to 300 K in a few ps. VASP, in r²SCAN+rVV10 without spin, then relaxed each glass's atoms and volume at 0 K. Springs kept the hot anions from pairing. So fast a quench leaves more disorder than a real glass has, and the composition may really crystallise or unmix.", "cells": 6, "density": {"method": "The volume that VASP's r²SCAN+rVV10 gave after the learned potential's quench.", "known_error": "It was 4% from the measured density (root mean square) in 45 oxide glasses and dense films.", "g_per_cm3": 5.96}, "thermal_conductivity": {"method": "Calculated by the harmonic theory of Allen and Feldman, in r²SCAN+rVV10 without spin, by our plane-wave PAW DFT code. That relaxed each cell's atoms again at its volume, to 0.003 eV/Å, and found its force constants by perturbation theory, at 500 eV and Γ. They were interpolated to 4×4×4 wavevectors, with the long-ranged forces of the Born charges. A mode's diffusivity sums its couplings to the others by the heat flux, and we gave that sum's delta function a Gaussian's standard deviation of 1 to 1.1 meV, which is four spacings of the lower half of the modes. The modes have Bose–Einstein statistics, and the structure is frozen at every temperature. Anharmonicity, the long free paths of sound waves, any electrons' heat and a film's interfaces are left out.", "known_error": "It usually reads low, and it failed its check on films. For about 55 bulk oxide glasses at room temperature, it gave a median 0.8 of the measured value, and 0.65 to 1.1 for eight in ten. About a quarter of those were measured as diffusivities, which we multiplied by our own heat capacities. For 19 oxide and nitride films the median was 0.8 too, but that range was 0.5 to 1.6, and it predicted the changes between one laboratory's films no better than assuming none. In–Zn and In–Ga–Zn oxides read 0.45 to 0.75, and no oxide of Hf or Zr could be checked. Other temperatures are nearly unchecked, and the cold values can be much lower still, as Si₃N₄'s was at 100 K.", "numerical_tests": "In tests on three to fourteen oxide cells each, other k-points, a higher cutoff or HSE06 moved the value at 300 K by under 2%. Twice the atoms moved Al₂O₃'s by 2%, and SiO₂'s by −1 ± 8%. VASP's force constants, with our own sum, agreed within 3% in two cells.", "at_300_k_w_per_m_k": 0.601, "its_standard_error_over_the_cells": 0.02, "by_cell_at_300_k_w_per_m_k": {"1": 0.593, "2": 0.577, "3": 0.643, "4": 0.506, "5": 0.626, "6": 0.658}, "thermal_diffusivity_at_300_k_mm2_per_s": 0.273, "by_temperature_w_per_m_k": {"100 K": 0.342, "150 K": 0.446, "200 K": 0.516, "250 K": 0.565, "300 K": 0.601, "400 K": 0.646, "500 K": 0.672, "600 K": 0.688}}, "minimum_thermal_conductivity": {"method": "Cahill and Pohl's formula, for comparison, with the speeds of sound from Voigt's averages of VASP's r²SCAN+rVV10 elastic constants. For those a learned potential proposed how the ions follow a strain.", "known_error": "For about 75 oxides and nitrides, the value at 300 K was a median 1.0 times the measured one, and 0.7 to 1.6 for eight in ten. Such cells' Young's moduli average about a fifth under the measured ones, so the speeds are probably a tenth low.", "longitudinal_and_transverse_speeds_km_per_s": [4.19, 2.33], "at_300_k_w_per_m_k": 0.79, "at_high_temperature_w_per_m_k": 0.85}, "thermodynamics": {"method": "Our harmonic sums over the same r²SCAN+rVV10 modes of our DFT code, at constant volume.", "known_error": "They weren't checked against measurements. They leave out anharmonicity, expansion, the glass transition and the configurational entropy.", "heat_capacity_j_per_g_k": {"100 K": 0.16, "150 K": 0.235, "200 K": 0.292, "250 K": 0.336, "300 K": 0.369, "400 K": 0.414, "500 K": 0.44, "600 K": 0.457}, "vibrational_entropy_at_300_k_j_per_k_and_mole_of_atoms": 20.0, "zero_point_energy_mev_per_atom": 71.9}, "vibrations": {"method": "Our sums over the same harmonic r²SCAN+rVV10 modes and Allen–Feldman diffusivities of our DFT code, with the cells pooled. A participation ratio is 1 where all atoms share a mode's energy equally.", "known_error": "They weren't checked against measurements. In four cells of various glasses, VASP's wavenumbers agreed within about 5 cm⁻¹ (root mean square). So small a cell describes the lowest band poorly, and overstates a localised mode's participation ratio.", "columns": ["per cent of the modes", "their mean diffusivity in mm²/s", "per cent of the conductivity at 300 K", "their mean participation ratio at Γ", "per cent of the infrared intensity at Γ, by the Born charges of every cell"], "by_wavenumber_per_cm": {"0 to 100": [10.1, 0.504, 25.0, 0.26, 0.8], "100 to 200": [19.0, 0.345, 31.2, 0.36, 5.0], "200 to 300": [16.9, 0.247, 18.6, 0.37, 10.9], "300 to 400": [12.1, 0.182, 8.8, 0.29, 12.2], "400 to 500": [11.6, 0.16, 6.4, 0.22, 13.9], "500 to 600": [8.6, 0.165, 4.1, 0.16, 14.5], "600 to 700": [6.2, 0.154, 2.3, 0.13, 12.5], "700 to 800": [7.2, 0.16, 2.1, 0.13, 14.8], "800 to 900": [5.4, 0.162, 1.3, 0.11, 11.8], "900 to 1000": [2.0, 0.061, 0.1, 0.05, 3.0], "1000 to 1100": [1.0, 0.011, 0.0, 0.03, 0.7]}}, "dielectric_response": {"method": "Perturbation theory in r²SCAN+rVV10 by our DFT code, on a shifted 2×2×2 mesh, with the ions' part from the harmonic modes at Γ. One soft mode can dominate that part in a cell, so these are medians over every cell.", "known_error": "These weren't themselves checked against measurements. In 356 oxide cells both constants were a median 2% above those of a method in VASP, whose static constant erred by about 25% against measured oxides. That one was 1.6 to 1.8 times too high for five of nine films with much La or Zr, and only 0.4 to 0.6 of the four highest measured constants, those of Nb₂O₅, SrTa₂O₆, LaLuO₃ and a bismuth borate.", "electronic_dielectric_constant": 3.81, "static_dielectric_constant": 11.9, "mean_born_charges_e": {"Ge": 3.64, "O": -1.95, "Sn": 4.16, "W": 5.36}}, "run_times": ["r²SCAN+rVV10 relaxation, perturbation theory with a field and Allen–Feldman sums in our DFT code, 6 runs (98 to 102 atoms): 603 to 798 s each on 16 vCPUs (AMD EPYC)."]}